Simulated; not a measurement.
{"material": "amorphous SiO₂/largely crystalline HfO₂ with an oxide layer of 50% U and 50% Zr", "family": "dipole layers between amorphous silica and largely crystalline hafnia", "design": {"dopant": "U", "codopant": "Zr", "share": 50}, "added_cations_1e14_per_cm2": {"U": 3.63, "Zr": 3.63}, "method": "Learned potentials made this structure. NEP89 quenched the two films, and PET-MAD relaxed them, and then, with every mass set to 25 u, melted the middle of the stack at 5000 K, held it at 3200 K for 4.5 ps, cooled it to 1400 K in 9 ps and then to 100 K, and relaxed it. r²SCAN at 500 eV (PAW, Γ point, dipole correction) then relaxed it for up to 12 steps, towards 0.12 eV/Å. Atoms tagged 0 stayed where the potentials put them, and those tagged 2 moved as one body. The undoped stacks' and crystalline oxides' values were calculated beforehand in the DFT code, with the same PAW files. A threshold shift is the vacuum step of a blank, which is the same stack with a layer of HfO₂, less this stack's.", "check_against_measurements": "This method missed its check: for six elements, differences between mean shifts were 0.32 V off, where 0.25 was allowed and predicting no change gives 0.44. That supports a large change's direction, and not its size. The other quantities are unchecked. No measured shift was compared for U. No measured shift was compared for Zr.", "limits": "There is no silicon channel, gate metal or fixed charge, and the layer was put at the interface by hand. The potentials have no explicit long-range electrostatics. PET-MAD's energies favour large dipoles more than r²SCAN's do, so it probably exaggerates differences between layers. The slab's free faces can set its gap. The melt's height is fixed by an assumed volume for each oxide, which the added thickness mostly repeats.", "note": "This is one small glass. Its step scatters from glass to glass by 0.6 to 1.2 V, depending on the layer, so only the mean of many is a prediction. A state's shares are as the DFT code divides it among the atoms, and another division would give other shares.", "zero_of_the_shifts": "The blank only adds HfO₂ to HfO₂, which should shift nothing, yet its vacuum step lies 0.26 ± 0.05 V from that of the stack with no layer, for an unknown cause. So the zero of these shifts is unsure by about that much, and those from the blank were mostly more negative than the measured ones. This layer's mean shift is negative from the blank and positive from the stack with no layer, so the calculation doesn't show which way it moves a threshold.", "threshold_shift_of_all_cells_V": {"mean": -0.184, "standard_error": 0.067, "cells": 123, "mean_from_the_stack_with_no_layer": 0.084}, "r2SCAN": {"vacuum_step_hafnia_less_silica_eV": -1.612, "slab_gap_eV": 1.487, "highest_filled_state_shares": {"Si": 0.02, "O": 0.78, "Hf": 0.0, "U": 0.19, "Zr": 0.01}, "lowest_empty_state_shares": {"Si": 0.0, "O": 0.11, "Hf": 0.0, "U": 0.89, "Zr": 0.0}, "threshold_shift_V": -0.321, "largest_force_left_eV_per_angstrom": 0.105, "dopants": {"U": {"effective_coordination_number": 4.33, "oxygen_bond_angstrom": 1.994, "share_of_its_oxygens_on_Si": 0.47, "share_of_its_oxygens_on_Hf": 0.32}, "Zr": {"effective_coordination_number": 5.91, "oxygen_bond_angstrom": 2.101, "share_of_its_oxygens_on_Si": 0.1, "share_of_its_oxygens_on_Hf": 0.81}}, "Si_O_Si_bridges": 42, "oxygens_on_one_Si": 12, "O_O_bonds": 0}, "structure_from_the_learned_potentials": {"cell_angstrom": [10.5, 10.5, 30.0], "elements": "Si O O O O Si Si O O O Si O Si O O Si Si O Si Si O O O O O O O Si O O Si O O O O O O O Si O Si Si O O Si O Si O O O O Si O O O O Si O O O Si O O Si O O Si O O Si Si Si O Hf Hf O O O O O O O O Hf O Hf O O O O O Hf O Hf O Hf O O O O O Hf Hf O O Hf Hf O O O O O Hf Hf O O O O Hf Hf O O O O Hf Hf O O O O Hf Hf O O Hf Hf O Hf Hf O O O Hf O O O O U O Zr Zr O O O O O O U O O Zr O Zr U O O O O O O U O", "tags": "0000010110110111001010101011001011000011011001010110110111100001101001002212221211111122212121211221211122121112221111221221121112222221122122111111111111111111111111111111", "positions_angstrom": [[2.89, 8.423, 5.87], [7.888, 6.806, 6.218], [8.286, 2.009, 7.196], [9.665, 8.575, 5.722], [4.387, 8.602, 5.295], [10.043, 5.878, 14.106], [6.776, 9.222, 8.752], [4.024, 3.053, 10.035], [6.149, 5.069, 12.635], [8.072, 8.752, 7.888], [10.076, 8.623, 11.35], [9.474, 7.609, 10.226], [1.938, 3.24, 6.937], [7.139, 10.427, 9.694], [7.354, 3.084, 15.062], [8.267, 6.674, 9.639], [1.843, 8.073, 8.411], [3.144, 2.26, 6.457], [7.98, 9.868, 13.392], [1.388, 6.0, 6.412], [6.372, 2.12, 10.614], [4.971, 0.527, 5.705], [0.874, 7.985, 12.062], [1.742, 9.541, 5.513], [7.918, 5.564, 10.775], [8.966, 5.626, 8.406], [6.888, 7.675, 9.542], [7.742, 5.106, 12.306], [0.643, 9.047, 7.87], [0.4, 2.81, 6.633], [10.498, 1.034, 10.268], [2.182, 4.626, 6.174], [6.946, 8.94, 18.967], [8.619, 6.055, 13.319], [7.006, 9.18, 5.46], [5.868, 2.868, 6.149], [1.496, 6.551, 7.943], [10.315, 5.756, 6.114], [2.446, 8.217, 11.604], [3.042, 1.828, 14.895], [8.16, 8.385, 6.293], [7.429, 0.933, 10.937], [7.015, 0.123, 12.279], [10.125, 0.452, 6.242], [8.85, 5.644, 6.783], [1.424, 1.834, 10.539], [0.329, 9.528, 6.332], [2.291, 8.247, 9.946], [4.987, 1.571, 8.208], [9.016, 1.429, 10.963], [3.473, 6.999, 11.99], [9.874, 1.693, 7.214], [0.098, 9.973, 10.605], [9.05, 7.944, 17.035], [2.157, 7.042, 5.435], [2.895, 9.529, 12.421], [0.086, 8.083, 16.321], [1.929, 4.309, 11.027], [8.969, 8.953, 12.482], [5.635, 9.435, 7.625], [4.702, 1.822, 6.616], [6.578, 3.609, 8.511], [3.113, 8.473, 7.487], [1.631, 4.332, 12.618], [9.929, 4.541, 15.073], [1.97, 3.516, 8.522], [2.364, 3.113, 10.032], [10.328, 1.296, 8.699], [8.047, 4.34, 6.319], [5.474, 2.642, 9.36], [7.188, 3.207, 7.041], [5.518, 9.542, 6.011], [3.492, 2.128, 22.878], [10.491, 0.658, 24.271], [1.683, 7.59, 19.318], [6.987, 2.128, 22.882], [5.236, 4.615, 24.648], [5.242, 7.056, 24.698], [3.423, 6.278, 18.756], [5.243, 9.865, 24.644], [10.373, 2.087, 15.594], [3.107, 4.421, 13.317], [1.737, 8.75, 21.05], [3.526, 10.13, 20.578], [3.169, 6.858, 14.759], [0.001, 5.008, 20.571], [10.488, 4.656, 22.69], [10.486, 7.379, 22.885], [10.496, 9.907, 22.686], [8.726, 8.772, 20.988], [1.744, 9.862, 24.642], [3.261, 6.337, 16.682], [3.489, 4.656, 22.692], [3.488, 4.926, 20.526], [10.489, 2.13, 22.884], [7.0, 10.214, 20.553], [3.393, 9.601, 15.328], [3.489, 7.377, 22.888], [8.737, 4.615, 24.646], [8.73, 6.07, 20.822], [6.994, 7.375, 22.879], [8.799, 2.255, 19.35], [6.968, 7.652, 16.022], [5.263, 0.789, 20.83], [1.743, 1.804, 24.694], [3.492, 0.658, 24.269], [5.279, 7.62, 19.207], [8.735, 7.06, 24.705], [0.059, 8.896, 19.096], [1.761, 3.54, 21.038], [3.514, 3.584, 19.026], [3.495, 9.902, 22.687], [6.99, 5.909, 24.275], [8.738, 3.245, 23.173], [1.785, 6.073, 20.747], [3.473, 8.759, 19.105], [0.748, 3.055, 13.07], [0.742, 0.52, 13.379], [6.988, 0.66, 24.273], [8.739, 8.495, 23.17], [5.278, 8.768, 20.997], [1.737, 4.612, 24.646], [8.743, 9.868, 24.638], [4.631, 4.785, 15.954], [6.958, 5.053, 20.551], [1.739, 8.493, 23.17], [5.269, 2.446, 17.154], [8.741, 0.784, 20.859], [8.699, 3.553, 20.895], [5.237, 1.808, 24.7], [5.238, 3.247, 23.173], [5.242, 8.493, 23.171], [1.733, 7.054, 24.7], [6.99, 9.905, 22.69], [10.485, 5.908, 24.276], [5.2, 2.251, 19.366], [6.609, 3.896, 18.88], [1.74, 3.246, 23.17], [3.486, 5.907, 24.278], [7.036, 1.292, 19.083], [8.737, 1.808, 24.7], [6.99, 4.653, 22.691], [10.497, 10.201, 20.6], [5.238, 3.536, 21.025], [0.182, 3.72, 18.986], [0.543, 9.515, 15.781], [7.393, 9.062, 14.649], [2.083, 10.326, 14.362], [10.479, 1.186, 19.117], [1.819, 2.205, 19.416], [0.252, 3.663, 16.884], [0.724, 5.594, 13.045], [8.702, 0.679, 14.034], [1.775, 0.745, 20.864], [5.18, 6.1, 20.659], [1.732, 2.34, 17.327], [8.708, 3.186, 17.438], [6.771, 3.904, 16.705], [7.486, 5.718, 16.227], [1.458, 7.45, 17.133], [3.401, 2.991, 16.33], [3.534, 1.057, 19.056], [8.778, 7.596, 19.272], [9.423, 2.558, 13.986], [7.052, 6.45, 18.988], [8.391, 3.604, 12.553], [2.034, 4.711, 16.46], [10.452, 6.371, 19.047], [10.388, 7.13, 15.006], [5.855, 7.053, 14.408], [4.482, 5.96, 13.572], [5.222, 7.481, 17.064]]}, "structure_after_r2SCAN": {"cell_angstrom": [10.5, 10.5, 30.0], "elements": "Si O O O O Si Si O O O Si O Si O O Si Si O Si Si O O O O O O O Si O O Si O O O O O O O Si O Si Si O O Si O Si O O O O Si O O O O Si O O O Si O O Si O O Si O O Si Si Si O Hf Hf O O O O O O O O Hf O Hf O O O O O Hf O Hf O Hf O O O O O Hf Hf O O Hf Hf O O O O O Hf Hf O O O O Hf Hf O O O O Hf Hf O O O O Hf Hf O O Hf Hf O Hf Hf O O O Hf O O O O U O Zr Zr O O O O O O U O O Zr O Zr U O O O O O O U O", "tags": "0000010110110111001010101011001011000011011001010110110111100001101001002212221211111122212121211221211122121112221111221221121112222221122122111111111111111111111111111111", "positions_angstrom": [[2.89, 8.423, 5.87], [7.888, 6.806, 6.218], [8.286, 2.009, 7.196], [9.665, 8.575, 5.722], [4.387, 8.602, 5.295], [9.976, 5.944, 13.947], [6.776, 9.222, 8.752], [4.033, 3.066, 10.032], [6.109, 5.049, 12.585], [8.072, 8.752, 7.888], [10.051, 8.655, 11.317], [9.446, 7.607, 10.233], [1.938, 3.24, 6.937], [7.185, 10.448, 9.654], [7.316, 3.202, 14.886], [8.245, 6.691, 9.6], [1.843, 8.073, 8.411], [3.144, 2.26, 6.457], [7.944, 9.917, 13.332], [1.388, 6.0, 6.412], [6.376, 2.137, 10.596], [4.971, 0.527, 5.705], [0.856, 8.053, 12.047], [1.742, 9.541, 5.513], [7.823, 5.566, 10.684], [8.966, 5.626, 8.406], [6.864, 7.701, 9.545], [7.689, 5.118, 12.21], [0.643, 9.047, 7.87], [0.4, 2.81, 6.633], [10.508, 1.056, 10.262], [2.182, 4.626, 6.174], [6.895, 9.22, 18.726], [8.56, 6.123, 13.166], [7.006, 9.18, 5.46], [5.868, 2.868, 6.149], [1.496, 6.551, 7.943], [10.315, 5.756, 6.114], [2.416, 8.275, 11.569], [2.984, 1.998, 14.7], [8.16, 8.385, 6.293], [7.432, 0.957, 10.894], [6.979, 0.15, 12.225], [10.125, 0.452, 6.242], [8.85, 5.644, 6.783], [1.426, 1.865, 10.545], [0.329, 9.528, 6.332], [2.282, 8.286, 9.931], [4.987, 1.571, 8.208], [9.027, 1.45, 10.984], [3.449, 7.045, 11.919], [9.874, 1.693, 7.214], [0.084, 9.988, 10.562], [9.0, 8.121, 16.863], [2.157, 7.042, 5.435], [2.874, 9.591, 12.368], [0.013, 8.22, 16.118], [1.965, 4.375, 10.964], [8.96, 9.009, 12.461], [5.635, 9.435, 7.625], [4.702, 1.822, 6.616], [6.578, 3.609, 8.511], [3.113, 8.473, 7.487], [1.637, 4.465, 12.535], [9.862, 4.586, 14.874], [1.97, 3.516, 8.522], [2.379, 3.13, 10.02], [10.328, 1.296, 8.699], [8.047, 4.34, 6.319], [5.475, 2.651, 9.346], [7.188, 3.207, 7.041], [5.518, 9.542, 6.011], [3.453, 2.441, 22.644], [10.452, 0.971, 24.037], [1.636, 7.864, 19.121], [6.948, 2.441, 22.649], [5.197, 4.928, 24.414], [5.203, 7.37, 24.465], [3.355, 6.53, 18.565], [5.204, 10.178, 24.41], [10.362, 2.161, 15.44], [3.061, 4.535, 13.325], [1.693, 9.054, 20.814], [3.48, 10.41, 20.348], [3.202, 7.075, 14.587], [-0.043, 5.29, 20.348], [10.449, 4.969, 22.457], [10.447, 7.692, 22.652], [10.458, 10.22, 22.453], [8.679, 9.077, 20.76], [1.705, 10.175, 24.408], [3.185, 6.564, 16.52], [3.45, 4.97, 22.458], [3.439, 5.209, 20.3], [10.45, 2.444, 22.651], [6.954, 10.502, 20.32], [3.254, 9.795, 15.264], [3.45, 7.69, 22.654], [8.698, 4.928, 24.412], [8.68, 6.367, 20.609], [6.955, 7.688, 22.646], [8.78, 2.505, 19.16], [6.949, 7.778, 15.974], [5.215, 1.083, 20.615], [1.704, 2.117, 24.46], [3.453, 0.971, 24.035], [5.232, 7.902, 19.002], [8.696, 7.373, 24.472], [0.013, 9.16, 18.87], [1.722, 3.839, 20.801], [3.474, 3.853, 18.791], [3.456, 10.215, 22.454], [6.951, 6.222, 24.041], [8.699, 3.558, 22.939], [1.738, 6.366, 20.546], [3.425, 9.022, 18.88], [0.735, 3.199, 12.974], [0.658, 0.697, 13.188], [6.949, 0.973, 24.04], [8.7, 8.808, 22.937], [5.241, 9.074, 20.762], [1.698, 4.925, 24.413], [8.704, 10.181, 24.405], [4.592, 4.998, 15.741], [6.913, 5.347, 20.318], [1.7, 8.806, 22.936], [5.208, 2.635, 16.92], [8.706, 1.074, 20.644], [8.644, 3.859, 20.645], [5.198, 2.122, 24.467], [5.2, 3.561, 22.939], [5.203, 8.806, 22.938], [1.694, 7.367, 24.466], [6.951, 10.218, 22.456], [10.446, 6.221, 24.042], [5.145, 2.518, 19.156], [6.527, 4.192, 18.587], [1.701, 3.559, 22.937], [3.448, 6.22, 24.044], [6.992, 1.586, 18.873], [8.698, 2.121, 24.466], [6.952, 4.966, 22.458], [10.464, 10.479, 20.37], [5.221, 3.84, 20.777], [0.137, 3.977, 18.761], [0.421, 9.621, 15.477], [7.322, 9.155, 14.586], [2.016, 10.518, 14.216], [10.454, 1.443, 18.887], [1.787, 2.477, 19.211], [0.215, 3.834, 16.688], [0.685, 5.703, 12.909], [8.636, 0.74, 13.99], [1.737, 1.043, 20.652], [5.14, 6.391, 20.434], [1.708, 2.549, 17.113], [8.679, 3.348, 17.225], [6.744, 4.032, 16.496], [7.485, 5.843, 16.058], [1.405, 7.669, 16.928], [3.35, 3.209, 16.096], [3.492, 1.325, 18.835], [8.743, 7.867, 19.082], [9.459, 2.554, 13.804], [7.017, 6.733, 18.747], [8.385, 3.64, 12.431], [1.974, 4.93, 16.27], [10.41, 6.633, 18.837], [10.297, 7.165, 14.896], [5.887, 7.109, 14.296], [4.492, 6.062, 13.482], [5.151, 7.67, 16.887]]}, "run_times": ["melt and quench of 2 cells with the learned potential PET-MAD, 64 runs (172 atoms): 4,223 to 6,069 s each on 4 vCPUs (AMD EPYC).", "r²SCAN relaxation, 127 runs (172 atoms): 439 to 5,403 s each on 16 vCPUs (AMD EPYC, Intel Xeon).", "HSE06 single point, 4 runs (172 atoms): 706 to 1,193 s each on 16 vCPUs (AMD EPYC, Intel Xeon)."]}